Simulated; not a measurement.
{"formula": "RbInAl2Cl8", "space_group": "R-3", "property": "effective masses", "method": {"name": "r²SCAN+rVV10 without spin–orbit coupling or phonons, as the bare bands' conductivity masses, averaged over each edge's carriers at 300 K", "program": "The DFT code and BoltzTraP2 26.3.1", "known_error": "We have no test on bands as narrow as its holes', whose masses depend strongly on the functional, and whose real carriers often hop as small polarons, while in our tests the electrons' masses of 12 semiconductors were 8% off HSE06's."}, "notes": ["A carrier's mass is the harmonic mean over directions.", "The distance to the next band is the least at one k-point, among the states within 0.1 eV of the edge.", "Spin–orbit coupling on its heavy atoms can change the masses markedly.", "Coordinates of k are in the reciprocal axes of the conventional cell.", "The remaining notes are on the crystal's structure and ground state.", "The gap of a halide in r²SCAN+rVV10 is typically 25 to 35% too narrow, by our tests."], "structure": {"cell": {"a": 6.683, "c": 26.832}, "sites": [["Rb", "3a", 0, 0, 0], ["In", "3b", 0, 0, 0.5], ["Al", "6c", 0, 0, 0.2585], ["Cl", "6c", 0, 0, 0.3383], ["Cl", "18f", 0.0012, 0.4073, 0.4351]], "relaxed_in": "r²SCAN+rVV10", "starting_structure": "a calculated one from the Alexandria database"}, "values": {"electron_mass_mₑ": 0.76, "electron_masses_by_direction_mₑ": {"in the ab plane": 0.69, "along c": 0.96}, "electron_density_of_states_mass_mₑ": 0.73, "effective_density_of_conduction_states_at_300_K_per_cm3": 1.6e+19, "conduction_bottom_at": "zone-boundary point k = (0, 0, 1.5)", "distance_to_the_next_conduction_band_eV": 0.66, "hole_mass_mₑ": 11, "hole_masses_by_direction_mₑ": {"in the ab plane": 8.3, "along c": 47}, "hole_density_of_states_mass_mₑ": 17, "effective_density_of_valence_states_at_300_K_per_cm3": 1.8e+21, "valence_top_at": "near k = (0.21, −0.12, 1.47)", "distance_to_the_next_valence_band_eV": 1.0}, "ground_state": {"method": "r²SCAN+rVV10", "program": "dft", "energy_above_hull_meV_per_atom": 9, "magnetic_order": "none"}, "run_times": {"this_property": ["r²SCAN+rVV10 single point with band energies, 5 runs (12 atoms, 32 k-points): from 7 s (bands at 35 k-points) to 21 s (bands at 320 k-points) on 16 vCPUs, summing to 56 s.", "r²SCAN+rVV10 single point with band energies (12 atoms, 32 k-points, bands at 1 k-point): 7 s on 4 vCPUs (AMD EPYC).", "BoltzTraP2, band interpolation and Boltzmann transport (12 atoms, 2 bands, 290 irreducible k-points): 3 s on 4 vCPUs (AMD EPYC).", "Together these used 16 vCPU-minutes."]}}